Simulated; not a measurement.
{"formula": "CoMnP4O12", "space_group": "C2/c", "property": "relaxed structure and formation energy", "method": {"name": "r²SCAN+U (U = 2.3 eV on Co and 1.7 eV on Mn)", "program": "dft", "known_error": "On oxides and halides with a U in our tests, it missed measured formation enthalpies by 0.03 eV per atom and volumes by 1% on average. Its competing phases and elements may have used any of our builds. Put on one zero, their energies agreed within 0.13 meV per atom in nine of ten, but about one magnetic run in fifty ended in another state."}, "notes": ["A learned potential took the relaxation's first steps, and DFT finished it. No distortion of lower symmetry was looked for, except any that an order of spins or orbitals brings, so the crystal may be unstable against one.", "The hull is built from a list of measured and predicted phases of these elements, in the same method. Most of those were relaxed by a learned potential and then loosely by DFT, which in a few left the potential's cell as it was.", "The energies of the metals with a U, and of O₂, F₂ and Cl₂, each have a shift that is fitted to measured formation enthalpies.", "A label such as P1 counts that element's sites, in the structure's order.", "The formation energy is relative to Co's fitted energy, Mn's fitted energy, black P (measured enthalpies usually start from red P or else from white P, which lies higher) and O₂'s fitted energy.", "Our list of phases has no other structure of this formula, so none was compared.", "Its gap is called direct or indirect in the zone of the magnetic cell, which is twice as large as the crystal's primitive cell and folds its bands.", "In our tests on oxides, the gap in r²SCAN with a U missed measured ones by 0.5 eV on average, and was about as often too wide as too narrow.", "r²SCAN+U can choose the wrong magnetic order, or give one to a crystal that really has none."], "caution": "Some of these results are doubtful; see the notes after them.", "values": {"formation_energy_eV_per_atom": -2.334, "energy_above_hull_meV_per_atom": 0, "band_gap_eV": 3.47, "gap_is_direct": true, "least_direct_gap_eV": 3.47, "density_g_per_cm3": 3.24, "volume_Å3_per_atom": 12.25, "magnetic_order": "antiferromagnetic", "kind_of_order_is_decided_in_this_method": true, "net_moment_μB_per_formula_unit": 0.0, "dimensions_of_bonding": 3, "is_polar": false, "nearest_neighbours_Å": {"P–O": 1.47, "Co–O": 2.04, "Mn–O": 2.08}, "neighbours": {"Co": "6 O (2 at 2.04 and 4 at 2.12 Å) [CoO₆ octahedron, angles 84 to 96°]", "Mn": "6 O (2 at 2.08, 2 at 2.20 and 2 at 2.26 Å) [MnO₆ octahedron, angles 79 to 97°]", "P1 and P2": "4 O at 1.47 to 1.60 Å", "O1": "1 P at 1.47 Å and 1 Mn at 2.08 Å (P–O–Mn 156°)", "O2 and O5": "1 P at 1.51 Å, 1 Co at 2.12 Å and 1 Mn at 2.20 to 2.26 Å", "O3 and O4": "2 P at 1.59 to 1.60 Å (136° apart)", "O6": "1 P at 1.47 Å and 1 Co at 2.04 Å (P–O–Co 159°)"}, "shortest_distances_of_other_pairs_Å": {"Co–Mn": 3.29}, "lowest_mixture_of_other_formulas": [{"formula": "CoP2O6", "space_group": "C2/c", "share_of_atoms": 0.5, "formation_energy_eV_per_atom": -2.231, "structure_is_from": "the Materials Project"}, {"formula": "MnP2O6", "space_group": "C2/c", "share_of_atoms": 0.5, "formation_energy_eV_per_atom": -2.427}], "energy_above_that_mixture_meV_per_atom": -5}, "structure": {"cell": {"a": 11.941, "b": 8.427, "c": 10.002, "beta": 118.78}, "sites": [["Co", "4c", 0.25, 0.25, 0], ["Mn", "4e", 0, 0.5498, 0.25], ["P", "8f", 0.0078, 0.2317, 0.4757], ["P", "8f", 0.1948, 0.0057, 0.6971], ["O", "8f", 0.0357, 0.3736, 0.4116], ["O", "8f", 0.0505, 0.2507, 0.9207], ["O", "8f", 0.0794, 0.1131, 0.1605], ["O", "8f", 0.1372, 0.1327, 0.5619], ["O", "8f", 0.2047, 0.4177, 0.8235], ["O", "8f", 0.2331, 0.0795, 0.8463]], "relaxed_in": "r²SCAN+U (U = 2.3 eV on Co and 1.7 eV on Mn)", "before_relaxation": {"source": "a guess, made by putting other elements into another crystal's structure, and relaxing or resizing it with learned potentials", "space_group": "C2/c", "cell": {"a": 11.99, "b": 8.439, "c": 10.093, "beta": 118.57}, "sites": [["Co", "4c", 0.25, 0.25, 0], ["Mn", "4e", 0, 0.5474, 0.25], ["P", "8f", 0.0038, 0.234, 0.4746], ["P", "8f", 0.1934, 0.0115, 0.6939], ["O", "8f", 0.028, 0.3728, 0.4052], ["O", "8f", 0.0548, 0.2583, 0.9236], ["O", "8f", 0.079, 0.1088, 0.1537], ["O", "8f", 0.1347, 0.1419, 0.5643], ["O", "8f", 0.207, 0.4266, 0.8293], ["O", "8f", 0.2292, 0.0821, 0.8422]]}}, "notes_on_the_results": {"notes": ["Through its 6 O, Co shares edges with 2 Mn, and corners with 6 P. Through its 6 O, Mn shares edges with 2 Co, and corners with 6 P. Through its 4 O, P1 shares corners with 1 Co, 2 Mn and 2 P (P–O–P 136°). Through its 4 O, P2 shares corners with 2 Co, 1 Mn and 2 P (P–O–P 136°).", "The relaxed crystal is itself among the listed phases, one built by analogy with a form of MgCoP₄O₁₂.", "Occupations of the d shells' natural orbitals, out of 1 for each spin, with U = 2.3 eV on Co and 1.7 eV on Mn: Co, majority 1.00 × 3, 0.99 × 2 and minority 1.00, 0.99, 0.09 × 2, 0.03; Mn, majority 1.00 × 3, 0.99 × 2 and minority 0.08, 0.07, 0.02 × 3.", "The electrons with a U may settle in several states, and this is the lowest that a search found in this cell."]}, "run_times": {"relaxation_and_ground_state": ["The learned potential PET-OMat, first guess at the structure, which DFT may not use (36 atoms): 13 s on 4 vCPUs (AMD EPYC).", "r²SCAN+U single point, 19 runs (spin-polarised): from 13 s (72 atoms, 8 k-points, light settings) to 77 s (36 atoms, 120 k-points) on 16 vCPUs (AMD EPYC), summing to 10 min.", "r²SCAN+U search for the lowest filling of the orbitals (36 atoms, 9 k-points, spin-polarised, light settings): 7.0 min on 4 vCPUs (AMD EPYC).", "r²SCAN+U search for the lowest filling of the orbitals (72 atoms, 4 k-points, spin-polarised, light settings): 30 s on 16 vCPUs (AMD EPYC).", "r²SCAN+U relaxation (36 atoms, 3×3×3 k-mesh, spin-polarised, 7 steps): 35 s on 16 vCPUs (AMD EPYC).", "r²SCAN+U single point with band energies, 2 runs (72 atoms, 60 k-points, spin-polarised): 67 s (bands at 5 k-points) and 1.7 min (bands at 28 k-points) on 16 vCPUs (AMD EPYC).", "Together these used 4.2 vCPU-hours."]}}